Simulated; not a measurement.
{"step": "PF2* → PF* + F*", "face": "tetragonal MoSi₂(112)", "about": "Part of a network of reactions for the thermal atomic layer deposition of MoSi2 on itself. The slab was cut from the crystal at rev-vdW-DF2's lattice (a = 3.215, c = 7.867 Å), and is 8.3 Å thick, with its lowest 57% of atoms held and Si outermost. In rev-vdW-DF2 it had the lowest surface energy of 19 endings of 9 low-index faces that aren't polar, each in its smallest cell, at chemical potentials midway between those of the film's equilibria with its two neighbouring solids. In rev-vdW-DF2's tests of this slab with Cl, CO and an adatom, a finer k-mesh than the energies' moved an energy of adsorption by up to 0.02 eV (1.8%), a wider cell (where the site was the same) by 0.03 eV (2.3%), and more held layers by 0.09 eV (7.4%), where the percentages are of those energies' mean size. Its outer atoms shift off their symmetric places, in patterns that lie within 0.02 eV a cell of one another. The film is taken to be this form of the crystal, though it may grow in another, or be amorphous.", "method": "Plane-wave PAW DFT in our DFT code. rev-vdW-DF2 made the structures and vibrations, from starts that learned potentials proposed, and r²SCAN+rVV10, optB88-vdW and RPBE are single points on those structures. optB88-vdW is close kin to rev-vdW-DF2, so their agreement shows little, and RPBE has no dispersion, so it binds large fragments too weakly. A star marks what is adsorbed. Each fragment is alone in its cell on a clean face, where a film that grows is crowded and rough. Energies are electronic, with no zero-point energy unless they say so. The slab is Mo24Si60, with its lowest 48 atoms held, in a cell of 1.24 nm² by 25 Å, with a dipole correction. Its k-mesh is 2×2 shifted for structures and 3×3 for energies, which are extrapolated from a Gaussian smearing of 0.2 eV. Each energy had a search for lower electronic states. rev-vdW-DF2's also tested for a magnet, and the other methods have spin only where it found one. Wavenumbers are with the slab held still, so by the reduced mass the stretch of a bond to one of its atoms is too low, by up to about half where that atom is much the lighter. Reactants and products are each at their lowest found, and apart, from runs that aren't among those timed here. Atoms count as bonded within 1.22 times the sum of their covalent radii plus 0.1 Å, and hollows of different stacking aren't told apart.", "search": "The learned potential PET-MAD began 18 scans and 40 guesses with the bonds half made, and refined the lowest, which it also tried at 24 other places. Another learned potential climbed from 32 copies of the lowest tops. DFT tried 4 of the lowest paths, and a lower one may exist. Moves between sites and conformers are taken to be faster than the step. One calculator jumped between all these structures, which is the likely cause of any warning on its trajectory's energy.", "known_errors": ["Against 15 barriers of small molecules on Ru, Rh, Ir and NiAl, derived from measurements (three are those of functionals that match molecular beams, one of them RPBE), the mean absolute error was 0.41 eV (46% of the mean size) in rev-vdW-DF2, 0.50 (55%) in r²SCAN+rVV10, 0.35 (39%) in optB88-vdW and 0.16 (18%) in RPBE. On average rev-vdW-DF2 put the 7 from the gas 0.56 eV (77%) too low, the 5 splittings on the surface 0.29 eV (31%) too low and the 3 recombinations 0.28 eV (22%) too high. In rev-vdW-DF2, 29 differences between them of over 0.2 eV (0.87 on average) were 58% off, and 86% had the right sign. So rev-vdW-DF2 missed our pass mark (0.2 eV and 25%, with differences under 50% off and 85% right in sign). RPBE met it. Trends between faces are barely tested. No measured case had a halogen, a precursor or a large ligand, or was on Mo or a silicide.", "A random 162 steps were searched again on PET-MAD alone, about three times as hard and from another seed. In rev-vdW-DF2 its top was over 0.1 eV lower (about 14% of a typical barrier) in 24, and that much higher in 11. Only 10 of the lower ones were converged saddles that lead to the products, and those were at most 0.5 eV lower.", "As a test of the program alone, VASP made r²SCAN+rVV10 single points on the same structures for 1099 steps of smaller fragments without spin. Its barriers differed from our DFT code's by a mean 0.004 eV (0.6% of their mean size), and by at most 0.03."], "outcome": "The top is a saddle that was converged on DFT's forces, with a negative curvature along its mode. DFT relaxations from its two sides gave the structures before and after it. Those could stop at 0.05 eV/Å, so either may be a shelf and no true minimum.", "top_above_the_reactants_eV": {"rev-vdW-DF2": 0.65, "r²SCAN+rVV10": 0.76, "optB88-vdW": 0.7, "RPBE": 0.86, "range": "0.21 eV, 28% of their mean size (0.11 eV without RPBE)"}, "reaction_energy_eV": {"rev-vdW-DF2": -1.44, "r²SCAN+rVV10": -1.6, "optB88-vdW": -1.42, "RPBE": -1.34, "range": "0.26 eV, 18% of their mean size (0.18 eV without RPBE)", "signs": "agree"}, "rates": {"about": "By transition-state theory, at kT/h over the highest in free energy of the top and the two sides, with no tunnelling, diffusion or count of equivalent paths. Where two fragments meet, a constant is per site, and is to be multiplied by both coverages. The adsorbate's atoms vibrate harmonically on a rigid slab, with imaginary modes and those under 50 cm⁻¹ raised to that, which understates the entropy of what is loosely bound.", "°C": [200, 300, 400], "forward": {"rev-vdW-DF2_zero_point_change_to_the_top_eV": -0.03, "rev-vdW-DF2_prefactor_over_the_top_at_300_°C_per_s": "1.5e+12", "log10_rate_constant_per_s": {"rev-vdW-DF2": [5.6, 6.7, 7.6], "r²SCAN+rVV10": [4.3, 5.7, 6.7], "optB88-vdW": [5.0, 6.3, 7.2], "RPBE": [3.3, 4.9, 6.0], "range": [2.3, 1.8, 1.6], "range_without_RPBE": [1.3, 1.0, 0.9]}}, "backward": {"rev-vdW-DF2_zero_point_change_to_the_top_eV": -0.02, "rev-vdW-DF2_prefactor_over_the_top_at_300_°C_per_s": "6.5e+12", "log10_rate_constant_per_s": {"rev-vdW-DF2": [-9.3, -5.4, -2.7], "r²SCAN+rVV10": [-12.1, -7.8, -4.7], "optB88-vdW": [-9.6, -5.6, -2.9], "RPBE": [-10.3, -6.3, -3.4], "range": [2.8, 2.4, 2.0], "range_without_RPBE": [2.8, 2.4, 2.0]}}}, "in_rev-vdW-DF2": {"apart": {"PF2*": "P to 1 Si", "F*": "F to 1 Si", "PF*": "P to 2 Si"}, "along_the_path": {"before": {"eV_against_the_top_on_the_structures_mesh": -0.46, "parting_P2–F3_Å": 1.61, "bonded": "P to 2 Si"}, "top": {"eV_against_the_top_on_the_structures_mesh": 0.0, "parting_P2–F3_Å": 1.76, "bonded": "P to 2 Si; F to 1 Si"}, "after": {"eV_against_the_top_on_the_structures_mesh": -1.63, "parting_P2–F3_Å": 3.32, "bonded": "P to 2 Si; F to 1 Si"}}, "at_the_top": {"bonds_to_the_slab_Å": {"P2–Si(s)": [2.39, 2.85], "F3–Si(s)": [2.27]}, "own_bonds_Å": {"F1–P2": 1.62, "P2–F3": 1.76}, "bader_charge_e": -0.49, "bader_charges_e": {"F1": -0.79, "P2": 1.08, "F3": -0.78}, "work_function_eV": {"clean": 4.58, "with_it": 4.82}, "largest_move_of_a_slab_atom_Å": 0.58, "wavenumbers_cm-1": "115i 55 88 109 163 287 314 423 732", "structure_Å": "F1 0.00 0.00 2.49; P2 0.65 1.14 1.54; F3 -0.63 2.28 1.94; Si(s) -0.38 0.33 -0.46; Si(s) 2.37 -0.57 0.05; Si(s) -1.31 3.11 -0.06"}}, "run_times": ["a search for a fragment's poses with the learned potential PET-MAD (87 atoms): 589 s on 16 vCPUs (AMD EPYC).", "a search for a step's saddles with the learned potential PET-MAD (87 atoms): 1,091 s on 16 vCPUs (AMD EPYC).", "rev-vdW-DF2 search for a saddle and its ends in our DFT code, with the learned potential PET-MAD choosing the steps, 2 runs (87 atoms): 673 to 773 s each on 16 vCPUs (AMD EPYC).", "rev-vdW-DF2 relaxation of a slab in our DFT code (84 atoms): 23 s on 16 vCPUs (AMD EPYC).", "rev-vdW-DF2 single point on a slab in our DFT code, with a search for lower electronic states, 3 runs (84 to 87 atoms): 16 to 212 s each on 16 vCPUs (AMD EPYC).", "r²SCAN+rVV10 single point on a slab in our DFT code, with a search for lower electronic states, 2 runs (84 to 87 atoms): 92 to 149 s each on 16 vCPUs (AMD EPYC).", "optB88-vdW single point on a slab in our DFT code, with a search for lower electronic states, 2 runs (84 to 87 atoms): 29 to 47 s each on 16 vCPUs (AMD EPYC).", "RPBE single point on a slab in our DFT code, with a search for lower electronic states, 2 runs (84 to 87 atoms): 41 to 42 s each on 16 vCPUs (AMD EPYC).", "searches for saddles and their ends with a learned potential, and not DFT (87 atoms): 24 s on one shared H100.", "rev-vdW-DF2 force constants of an adsorbate by finite differences in our DFT code (87 atoms): 310 s on 16 vCPUs (AMD EPYC)."]}